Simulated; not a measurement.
{"reaction": "VCp2 + H2O → VCp(OH) + CpH", "what": "Exchange of Cp in bis(cyclopentadienyl)vanadium with H2O, in the gas", "ligands": {"Cp": "cyclopentadienyl", "OH": "hydroxo"}, "about": "Each species is calculated as one uncharged molecule in vacuum, in its lowest form found, whatever its form in a real solid, liquid or vapour. Molecules are chosen to fill series, and some have never been made.", "series": ["Exchange of Cp in MCp2 with H2O, in the gas", "Exchange of Cp in VCp2 with a co-reactant, in the gas"], "method": {"program": "The DFT code, in Gaussian basis sets, with all electrons and scalar relativity (X2C).", "structures": "Shapes, conformers and spins were searched with the learned potential OrbMol-v2. The lowest few of each spin were then relaxed in PBE0-D3(BJ), which also gave the harmonic vibrations. That used x2c-TZVPPall on C and H, and the energies' basis on other atoms.", "energies": "Single points on those structures, each with a search for lower electronic states, in x2c-TZVPPall (quadruple zeta from K on) with added diffuse functions, and with no counterpoise correction. Open shells are unrestricted, and so is a singlet where that lowers it. Each species has the spin that is lowest in ωB97M-V, which is the main method. ωB97M(2) is a double hybrid. Its second-order term can fail badly for a partly filled d shell, above all in the first row.", "CCSD(T)": "On restricted Hartree–Fock orbitals, in x2c-TZVPPall, plus MP2's change on going to x2c-QZVPPall with added diffuse functions. Hf to Hg instead have cc-pwCVTZ-PP and cc-pwCVQZ-PP, with core potentials. The valence is correlated, with any shells just under it, and the rest is frozen. It isn't extrapolated to a complete basis.", "thermal_terms": "An ideal gas at 1 bar, of rigid rotors with PBE0-D3(BJ)'s unscaled harmonic vibrations. The entropy of modes under about 100 cm⁻¹ is damped by Grimme's formula. Only one conformer counts, so entropies and free energies of floppy molecules are rough. All the methods share these terms, and the spin–orbit shift.", "charges_and_bond_orders": "Intrinsic charges and spin populations come from the DFT code's own form of intrinsic atomic orbitals, and bond orders are Wiberg–Mayer indices in similar orbitals.", "spin_orbit_coupling": "Only degenerate radicals' first-order lowering is counted, from their PBE0 orbitals, or for a free atom from the DFT code's built-in PBE atom."}, "check_against_measurements": "This reaction counts as unchecked, as the check had too few cases like it. On 30 measured exchange enthalpies (nearly all the mean, per ligand, of replacing all of a centre's halides, methyls or hydrides with HF or water), ωB97M-V is off by a mean of 5 kJ/mol (11%), and passes the marks that were set beforehand.", "check_of_the_search": "Of 139 random reactions that were searched again, with 2.5 times the effort and other random starts, 0 of 263 species and 2 of 32 saddles came out over 4 kJ/mol lower. The largest fall in a barrier was 41 kJ/mol (13%). The reaction enthalpies moved by a mean of 0.1 kJ/mol (0.04%). That leaves out 1 whose repeat hadn't ended.", "products_less_reactants": {"enthalpy_at_298_K_kJ_per_mol": {"ωB97M-V": 118.7, "PBE0-D3(BJ)": 119.1, "r²SCAN-D4": 114.0, "ωB97M(2)": 126.3, "CCSD(T)": 122.1}, "agreement": "The 5 values agree on its sign. They span 12 kJ/mol, or 10% of ωB97M-V's.", "its_parts_kJ_per_mol": {"ωB97M-V electronic energy": 121.9, "spin–orbit shift": 0.0, "PBE0-D3(BJ) zero-point energy": -1.0, "heating to 298 K": -2.2}, "PBE0-D3(BJ)_entropy_at_298_K_J_per_mol_K": 43, "ωB97M-V_Gibbs_energy_at_1_bar_kJ_per_mol": {"298 K": 106, "500 K": 97, "700 K": 87}, "D3(BJ)_dispersion's_part_of_PBE0's_value_kJ_per_mol": 10.9}, "barrier": {"path": "One step, in the reactant's spin, in which one molecule of the co-reactant binds to the centre, and passes a hydrogen to the leaving ligand's donor atom. No other mechanism was searched, and one may be faster. Any complex of the two reactants isn't calculated here. Where a Lewis acid meets a base such as NH3 or H2O, the barrier from their complex can be higher by 100 kJ/mol or more.", "search": "It's the lowest found in 24 tries with the learned potential OrbMol-v2, refined in PBE0-D3(BJ). Only the potential's own saddle, which lies close by, was followed downhill to both sides.", "check_against_measurements": "This kind of step is unchecked, as the check had no such case. A check on 9 measured activation energies (of β-hydride elimination from alkyls of B, Al and Ga, and of the decay of SiH4, Si2H6 and GeH4) missed its marks, as only 5 gave a saddle in PBE0. With ωB97M-V added for such saddles, 9 of the same cases give one, and ωB97M-V is off by a mean of 10 kJ/mol (6.3%), and most on Si2H6, whose saddle lies under its products. Its changes between like molecules are 83% off, and too few are clear for a verdict.", "notes": ["In enthalpy the saddle lies below the separate products, so parting those takes more than this barrier."], "from_the_separate_reactants_to_the_saddle_without_tunnelling": {"enthalpy_at_298_K_kJ_per_mol": {"ωB97M-V": 111.9, "PBE0-D3(BJ)": 102.5, "r²SCAN-D4": 88.0, "ωB97M(2)": 120.4, "CCSD(T)": 118.2}, "agreement": "The 5 values agree on its sign. They span 32 kJ/mol, or 29% of ωB97M-V's.", "its_parts_kJ_per_mol": {"ωB97M-V electronic energy": 123.0, "spin–orbit shift": 0.0, "PBE0-D3(BJ) zero-point energy": -7.7, "heating to 298 K": -3.4}, "PBE0-D3(BJ)_entropy_at_298_K_J_per_mol_K": -118, "ωB97M-V_Gibbs_energy_at_1_bar_kJ_per_mol": {"298 K": 147, "500 K": 172, "700 K": 197}, "D3(BJ)_dispersion's_part_of_PBE0's_value_kJ_per_mol": -10.4}, "saddle_in_PBE0-D3(BJ)": {"imaginary_wavenumber_cm⁻¹": 946, "breaking": [{"bond": "O–H", "length_Å": 1.375, "order": 0.3}, {"bond": "V–C", "length_Å": 3.13, "order": 0.0}], "forming": [{"bond": "C–H", "length_Å": 1.275, "order": 0.51}, {"bond": "V–O", "length_Å": 1.982, "order": 0.48}], "moving_hydrogen's_intrinsic_charge_e": 0.29, "centre's_intrinsic_charge_e": 1.09, "atoms_Å": "V 0.000 0.000 0.000; C 2.425 1.912 0.512; C 1.841 1.513 1.780; C 1.709 0.145 1.804; C 2.294 -0.389 0.594; C 2.756 0.667 -0.160; H 3.037 2.801 0.408; H 1.491 2.194 2.542; H 1.293 -0.442 2.611; H 2.409 -1.438 0.360; H 3.240 0.593 -1.123; C -0.683 -1.978 -0.865; C -0.677 -2.117 0.541; C -1.602 -1.191 1.073; C -2.194 -0.491 -0.005; C -1.625 -0.979 -1.205; H -0.074 -2.535 -1.561; H -0.060 -2.795 1.110; H -1.819 -1.041 2.120; H -2.945 0.281 0.075; H -1.854 -0.636 -2.203; O 0.154 1.840 -0.720; H 1.349 2.167 -0.123; H -0.568 2.467 -0.716"}}, "rates": {"method": "Transition-state theory for this one path, with no tunnelling or recrossing, for a free precursor molecule in 100 Pa of the co-reactant. It's capped where the step or its reverse would outrun the collisions of hard spheres 5 Å across. Where the two bind by over about 90 kJ/mol, most of the precursor can be held as their complex, and reacts more slowly than this. It's the forward rate alone, in the high-pressure limit, so a small molecule at a reactor's pressure can be far slower, and a surface far faster. The rates aren't checked against measurements, and an error of 10 kJ/mol changes one 8-fold at 300 °C. The methods share their entropies, whose error can be tenfold too, and isn't in the spread.", "200 °C": {"log10_of_the_rate_per_s": {"ωB97M-V": -8.7, "PBE0-D3(BJ)": -7.6, "r²SCAN-D4": -6.0, "ωB97M(2)": -9.6, "CCSD(T)": -9.3}, "spread_across_methods_in_powers_of_ten": 3.6, "in_ωB97M-V": {"set_by": "the saddle", "ΔH_kJ_per_mol": 113, "log10_of_the_prefactor_of_exp(−ΔH/RT)_per_s": 3.8}}, "300 °C": {"log10_of_the_rate_per_s": {"ωB97M-V": -6.5, "PBE0-D3(BJ)": -5.6, "r²SCAN-D4": -4.3, "ωB97M(2)": -7.2, "CCSD(T)": -7.0}, "spread_across_methods_in_powers_of_ten": 3.0, "in_ωB97M-V": {"set_by": "the saddle", "ΔH_kJ_per_mol": 113, "log10_of_the_prefactor_of_exp(−ΔH/RT)_per_s": 3.9}}, "400 °C": {"log10_of_the_rate_per_s": {"ωB97M-V": -4.9, "PBE0-D3(BJ)": -4.2, "r²SCAN-D4": -3.0, "ωB97M(2)": -5.6, "CCSD(T)": -5.4}, "spread_across_methods_in_powers_of_ten": 2.5, "in_ωB97M-V": {"set_by": "the saddle", "ΔH_kJ_per_mol": 114, "log10_of_the_prefactor_of_exp(−ΔH/RT)_per_s": 4.0}}}, "species": [{"species": "VCp2", "name": "bis(cyclopentadienyl)vanadium", "formula": "C10H10V", "spin": "quartet", "⟨S²⟩_in_ωB97M-V": 3.766, "spins_tried": ["doublet", "quartet"], "electronic_energies_of_other_low_spins_over_this_one_kJ_per_mol": {"broken-symmetry doublet (a mixture of spins, with ⟨S²⟩ = 1.75 in ωB97M-V)": {"ωB97M-V": 72.5, "PBE0-D3(BJ)": 69.2, "r²SCAN-D4": 63.6, "ωB97M(2)": 70.8}}, "starts_relaxed": {"by the learned potential": 38, "by DFT, until clearly higher": 2}, "in_PBE0-D3(BJ)": {"bonds_to_the_centre": [{"ligand": "Cp", "count": 2, "binds": "by 5 of its 5 possible donor atoms", "distances_Å": {"V–C": [2.267, 2.267, 2.267, 2.268, 2.268]}, "sum_of_those_bonds'_orders": 1.17, "ligand's_intrinsic_charge_e": -0.5}], "angles_degrees": {"Cp–V–Cp": [180]}, "centre's_charge_e": {"intrinsic": 1.01, "Bader": 1.24}, "centre's_intrinsic_spin_population": 2.94, "dipole_moment_D": 0.0, "highest_filled_level_eV": -5.4, "orbital_gap_eV": 4.85, "zero_point_energy_kJ_per_mol": 442.9, "entropy_at_298_K_J_per_mol_K": 387, "strongest_harmonic_infrared_bands_[cm⁻¹,km/mol]": [[391, 8], [800, 218], [1034, 63], [1152, 8], [3253, 12]], "atoms_Å": "V 0.000 0.000 0.000; C 1.596 1.581 -0.312; C 1.016 1.784 0.963; C 1.286 0.642 1.753; C 2.033 -0.267 0.967; C 2.224 0.313 -0.309; H 1.564 2.271 -1.140; H 0.463 2.656 1.276; H 0.975 0.490 2.775; H 2.390 -1.235 1.284; H 2.754 -0.134 -1.137; C -1.046 -1.292 -1.542; C -1.225 -1.889 -0.272; C -1.968 -0.993 0.531; C -2.249 0.158 -0.242; C -1.679 -0.027 -1.524; H -0.517 -1.725 -2.378; H -0.856 -2.857 0.031; H -2.267 -1.157 1.555; H -2.800 1.025 0.088; H -1.716 0.676 -2.342"}}, {"species": "H2O", "name": "water", "formula": "H2O", "smiles": "O", "spin": "singlet"}, {"species": "VCp(OH)", "name": "(cyclopentadienyl)(hydroxo)vanadium", "formula": "C5H6OV", "spin": "quartet", "⟨S²⟩_in_ωB97M-V": 3.763, "spins_tried": ["doublet", "quartet"], "electronic_energies_of_other_low_spins_over_this_one_kJ_per_mol": {"broken-symmetry doublet (a mixture of spins, with ⟨S²⟩ = 1.75 in ωB97M-V)": {"ωB97M-V": 72.1, "PBE0-D3(BJ)": 71.0, "r²SCAN-D4": 64.1, "ωB97M(2)": 74.2}}, "starts_relaxed": {"by the learned potential": 38, "by DFT, until clearly higher": 2}, "in_PBE0-D3(BJ)": {"bonds_to_the_centre": [{"ligand": "Cp", "count": 1, "binds": "by 5 of its 5 possible donor atoms", "distances_Å": {"V–C": [2.265, 2.266, 2.266, 2.267, 2.268]}, "sum_of_those_bonds'_orders": 1.21, "ligand's_intrinsic_charge_e": -0.5}, {"ligand": "OH", "count": 1, "distances_Å": {"V–O": 1.788}, "bond_order": 0.88, "relaxed_force_constant_N_per_m": 378, "ligand's_intrinsic_charge_e": -0.5}], "angles_degrees": {"Cp–V–O": [180]}, "centre's_charge_e": {"intrinsic": 1.0, "Bader": 1.31}, "centre's_intrinsic_spin_population": 3.02, "dipole_moment_D": 0.02, "highest_filled_level_eV": -5.41, "orbital_gap_eV": 4.78, "zero_point_energy_kJ_per_mol": 254.8, "entropy_at_298_K_J_per_mol_K": 346, "strongest_harmonic_infrared_bands_[cm⁻¹,km/mol]": [[350, 96], [370, 42], [714, 149], [815, 145], [4000, 159]], "atoms_Å": "V 0.000 0.000 0.000; C 1.789 0.647 -1.231; C 2.262 -0.068 -0.107; C 1.776 -1.393 -0.196; C 1.003 -1.496 -1.376; C 1.012 -0.235 -2.016; H 1.981 1.687 -1.448; H 2.877 0.330 0.686; H 1.954 -2.184 0.516; H 0.488 -2.379 -1.722; H 0.504 0.013 -2.936; O -1.460 0.471 0.918; H -2.240 0.722 1.401"}}, {"species": "CpH", "name": "cyclopentadiene", "formula": "C5H6", "smiles": "C1=CCC=C1", "spin": "singlet"}], "run_times": ["search over shapes, conformers and spins, with the learned potential OrbMol-v2, 4 runs (3 to 21 atoms): 13 to 138 s each on 4 vCPUs (AMD EPYC, Intel Xeon).", "PBE0-D3(BJ) relaxations and vibrations, in the DFT code, 2 runs (13 to 21 atoms): 735 to 2,083 s each on 8 vCPUs (AMD EPYC).", "single points in four functionals, with PBE0's charges and bond orders, in the DFT code, 4 runs (13 to 21 atoms): 172 to 1,426 s each on 8 vCPUs (AMD EPYC).", "PBE0-D3(BJ) relaxations and vibrations, in the DFT code, 2 runs (3 to 11 atoms): 7 to 23 s each on 4 vCPUs (AMD EPYC).", "single points in four functionals, with PBE0's charges and bond orders, in the DFT code, 2 runs (3 to 11 atoms): 13 to 40 s each on 4 vCPUs (AMD EPYC).", "CCSD(T) in a triple-zeta basis, and MP2 in a quadruple-zeta one, in the DFT code, 2 runs (21 to 24 atoms): 99 to 130 s each on one H200.", "CCSD(T) in a triple-zeta basis, and MP2 in a quadruple-zeta one, in the DFT code (3 atoms): 3 s on 4 vCPUs (AMD EPYC).", "CCSD(T) in a triple-zeta basis, and MP2 in a quadruple-zeta one, in the DFT code (13 atoms): 1,045 s on 16 vCPUs (AMD EPYC).", "CCSD(T) in a triple-zeta basis, and MP2 in a quadruple-zeta one, in the DFT code (11 atoms): 24 s on 8 vCPUs (AMD EPYC).", "search for the saddle point, with the learned potential OrbMol-v2 (24 atoms): 693 s on 4 vCPUs (AMD EPYC).", "PBE0-D3(BJ) saddle search and vibrations, in the DFT code (24 atoms): 284 s on 16 vCPUs (AMD EPYC).", "single points in four functionals, with PBE0's charges and bond orders, in the DFT code (24 atoms): 485 s on 16 vCPUs (AMD EPYC)."]}